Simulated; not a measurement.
{"material": "amorphous Si₆₉Ca₃₁ oxynitride with 52% N", "nominal_atomic_percent": {"Ca": 13.24, "N": 29.79, "O": 27.5, "Si": 29.47}, "how_its_cells_were_made": "The learned potential PET-MAD-S 1.6 cooled 6 melts of about 101 atoms (starting temperature 3700 to 4200 K) at 81 to 92 K/ps, with its pressure corrected to DFT's, to 45% of their starting temperature, and then to 300 K in a few ps. VASP, in r²SCAN+rVV10 without spin, then relaxed each glass's atoms and volume at 0 K. Springs kept the hot anions from pairing. So fast a quench leaves more disorder than a real glass has, and the composition may really crystallise or unmix.", "cell": "Number 6 of 6. One cell's values scatter about the glass's.", "atoms_in_the_cell": {"Ca": 13, "N": 30, "O": 28, "Si": 30}, "structure": {"method": "A learned potential's quench, last relaxed in r²SCAN+rVV10 by our DFT code.", "cubic_cell_side_angstrom": 10.823, "positions_angstrom": {"Ca": [[6.49, 4.41, 10.6], [0.9, 3.0, 4.34], [7.15, 10.31, 6.57], [10.09, 6.69, 5.0], [10.25, 6.95, 10.12], [0.98, 4.52, 7.41], [3.48, 0.55, 5.24], [9.04, 1.87, 1.08], [8.19, 4.29, 3.32], [0.15, 10.09, 3.28], [1.9, 9.63, 10.74], [1.82, 8.79, 7.21], [6.34, 0.29, 2.68]], "N": [[6.61, 8.79, 2.39], [6.38, 8.05, 10.31], [3.24, 0.76, 7.68], [7.77, 5.28, 6.4], [0.47, 3.41, 0.24], [6.3, 7.75, 5.15], [3.74, 7.33, 9.51], [8.11, 6.02, 9.31], [6.21, 0.84, 8.58], [3.67, 5.25, 7.66], [10.78, 7.65, 2.97], [0.83, 0.98, 9.48], [2.54, 2.02, 0.68], [5.98, 6.89, 7.77], [0.98, 1.96, 6.73], [2.34, 4.98, 5.11], [3.64, 7.38, 6.38], [2.0, 9.3, 2.28], [9.88, 10.67, 7.27], [8.29, 6.71, 3.44], [8.05, 2.48, 5.55], [8.86, 8.06, 0.87], [9.63, 4.06, 7.65], [4.89, 9.74, 6.76], [10.64, 9.21, 9.2], [4.17, 9.93, 9.69], [3.17, 4.87, 10.48], [2.25, 3.15, 8.91], [4.17, 0.12, 2.19], [1.51, 7.17, 0.56]], "O": [[7.09, 2.13, 0.03], [7.18, 10.39, 0.37], [2.54, 6.9, 3.16], [4.02, 4.86, 2.93], [0.1, 0.62, 1.24], [1.3, 6.24, 8.92], [9.88, 5.6, 1.41], [5.54, 2.83, 6.7], [10.05, 3.28, 2.53], [1.2, 10.26, 5.53], [8.14, 1.65, 3.03], [6.03, 3.52, 4.13], [4.12, 9.09, 4.13], [7.24, 3.56, 8.55], [4.2, 8.44, 1.15], [5.17, 5.44, 5.51], [5.82, 1.0, 4.9], [8.88, 0.69, 9.68], [4.81, 2.59, 1.97], [4.93, 3.26, 9.22], [8.14, 8.55, 8.06], [6.47, 4.64, 1.92], [8.28, 10.47, 4.68], [1.39, 4.63, 2.57], [9.98, 4.4, 4.97], [10.3, 1.18, 4.7], [2.64, 1.92, 3.48], [10.49, 7.91, 6.78]], "Si": [[7.33, 8.74, 0.83], [8.24, 4.85, 8.12], [5.29, 3.92, 2.72], [1.47, 7.69, 2.19], [3.47, 1.6, 2.11], [1.9, 1.64, 8.14], [8.95, 3.92, 6.12], [9.76, 8.94, 7.76], [3.61, 5.63, 5.98], [0.2, 0.59, 6.15], [2.16, 3.5, 10.64], [6.31, 2.45, 5.32], [9.4, 7.12, 2.15], [2.58, 5.34, 3.46], [10.26, 0.07, 9.01], [2.36, 6.43, 10.16], [4.69, 8.52, 10.41], [7.22, 0.75, 10.03], [4.29, 6.87, 7.98], [8.65, 1.2, 4.48], [4.72, 8.55, 5.58], [3.61, 4.16, 8.91], [6.41, 6.28, 6.17], [6.02, 2.53, 8.23], [3.67, 9.4, 2.45], [7.03, 7.78, 3.59], [7.18, 7.38, 8.93], [0.92, 1.61, 0.29], [0.06, 4.31, 1.65], [4.51, 10.64, 8.22]]}}, "density": {"method": "The volume that VASP's r²SCAN+rVV10 gave after the learned potential's quench.", "known_error": "It was 4% from the measured density (root mean square) in 45 oxide glasses and dense films.", "g_per_cm3": 2.92}, "thermal_conductivity": {"method": "Calculated by the harmonic theory of Allen and Feldman, in r²SCAN+rVV10 without spin, by our plane-wave PAW DFT code. That relaxed the cell's atoms again at its volume, to 0.003 eV/Å, and found its force constants by perturbation theory, at 500 eV and Γ. They were interpolated to 4×4×4 wavevectors, with the long-ranged forces of the Born charges. A mode's diffusivity sums its couplings to the others by the heat flux, and we gave that sum's delta function a Gaussian's standard deviation of 1.4 meV, which is four spacings of the lower half of the modes. The modes have Bose–Einstein statistics, and the structure is frozen at every temperature. Anharmonicity, the long free paths of sound waves, any electrons' heat and a film's interfaces are left out.", "known_error": "It usually reads low, and it failed its check on films. For about 55 bulk oxide glasses at room temperature, it gave a median 0.8 of the measured value, and 0.65 to 1.1 for eight in ten. About a quarter of those were measured as diffusivities, which we multiplied by our own heat capacities. For 19 oxide and nitride films the median was 0.8 too, but that range was 0.5 to 1.6, and it predicted the changes between one laboratory's films no better than assuming none. In–Zn and In–Ga–Zn oxides read 0.45 to 0.75, and no oxide of Hf or Zr could be checked. Other temperatures are nearly unchecked, and the cold values can be much lower still, as Si₃N₄'s was at 100 K.", "at_300_k_w_per_m_k": 1.01, "along_x_y_and_z_at_300_k_w_per_m_k": [1.04, 0.914, 1.08], "by_temperature_w_per_m_k": {"100 K": 0.462, "150 K": 0.675, "200 K": 0.825, "250 K": 0.932, "300 K": 1.01, "400 K": 1.12, "500 K": 1.18, "600 K": 1.22}}, "dielectric_response": {"method": "Perturbation theory in r²SCAN+rVV10 by our DFT code, on a shifted 2×2×2 mesh, with the ions' part from the harmonic modes at Γ. One soft mode can dominate that part in a cell.", "known_error": "These weren't themselves checked against measurements. In 356 oxide cells both constants were a median 2% above those of a method in VASP, whose static constant erred by about 25% against measured oxides. That one was 1.6 to 1.8 times too high for five of nine films with much La or Zr, and only 0.4 to 0.6 of the four highest measured constants, those of Nb₂O₅, SrTa₂O₆, LaLuO₃ and a bismuth borate.", "electronic_dielectric_constant": 3.4, "static_dielectric_constant": 10.4, "mean_born_charges_e": {"Ca": 2.41, "N": -2.31, "O": -1.99, "Si": 3.12}}, "run_times": ["r²SCAN+rVV10 relaxation, perturbation theory with a field and Allen–Feldman sums in our DFT code (101 atoms): 435 s on 16 vCPUs (AMD EPYC)."]}